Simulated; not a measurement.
{"material": "amorphous SiO₂/largely crystalline HfO₂ with an oxide layer of 50% Be and 50% Ce", "family": "dipole layers between amorphous silica and largely crystalline hafnia", "design": {"dopant": "Be", "codopant": "Ce", "share": 50}, "added_cations_1e14_per_cm2": {"Be": 3.63, "Ce": 3.63}, "method": "Learned potentials made this structure. NEP89 quenched the two films, and PET-MAD relaxed them, and then, with every mass set to 25 u, melted the middle of the stack at 5000 K, held it at 3200 K for 4.5 ps, cooled it to 1400 K in 9 ps and then to 100 K, and relaxed it. r²SCAN at 500 eV (PAW, Γ point, dipole correction) then relaxed it for up to 12 steps, towards 0.12 eV/Å. Atoms tagged 0 stayed where the potentials put them, and those tagged 2 moved as one body. The undoped stacks' and crystalline oxides' values were calculated beforehand in the DFT code, with the same PAW files. A threshold shift is the vacuum step of a blank, which is the same stack with a layer of HfO₂, less this stack's.", "check_against_measurements": "This method missed its check: for six elements, differences between mean shifts were 0.32 V off, where 0.25 was allowed and predicting no change gives 0.44. That supports a large change's direction, and not its size. The other quantities are unchecked. No measured shift was compared for Be. No measured shift was compared for Ce.", "limits": "There is no silicon channel, gate metal or fixed charge, and the layer was put at the interface by hand. The potentials have no explicit long-range electrostatics. PET-MAD's energies favour large dipoles more than r²SCAN's do, so it probably exaggerates differences between layers. The slab's free faces can set its gap. The melt's height is fixed by an assumed volume for each oxide, which the added thickness mostly repeats.", "note": "This is one small glass. Its step scatters from glass to glass by 0.6 to 1.2 V, depending on the layer, so only the mean of many is a prediction. A state's shares are as the DFT code divides it among the atoms, and another division would give other shares.", "zero_of_the_shifts": "The blank only adds HfO₂ to HfO₂, which should shift nothing, yet its vacuum step lies 0.26 ± 0.05 V from that of the stack with no layer, for an unknown cause. So the zero of these shifts is unsure by about that much, and those from the blank were mostly more negative than the measured ones.", "threshold_shift_of_all_cells_V": {"mean": -0.338, "standard_error": 0.061, "cells": 125, "mean_from_the_stack_with_no_layer": -0.088}, "r2SCAN": {"vacuum_step_hafnia_less_silica_eV": -1.981, "slab_gap_eV": 0.85, "highest_filled_state_shares": {"O": 0.94, "Si": 0.04, "Hf": 0.0, "Be": 0.01, "Ce": 0.0}, "lowest_empty_state_shares": {"O": 0.04, "Si": 0.0, "Hf": 0.0, "Be": 0.0, "Ce": 0.96}, "threshold_shift_V": 1.434, "largest_force_left_eV_per_angstrom": 0.074, "dopants": {"Be": {"effective_coordination_number": 3.34, "oxygen_bond_angstrom": 1.567, "share_of_its_oxygens_on_Si": 0.5, "share_of_its_oxygens_on_Hf": 0.42}, "Ce": {"effective_coordination_number": 3.33, "oxygen_bond_angstrom": 2.104, "share_of_its_oxygens_on_Si": 0.29, "share_of_its_oxygens_on_Hf": 0.64}}, "Si_O_Si_bridges": 39, "oxygens_on_one_Si": 18, "O_O_bonds": 0}, "structure_from_the_learned_potentials": {"cell_angstrom": [10.5, 10.5, 29.0], "elements": "O O Si Si O O O O O Si O O O Si Si Si O O Si O Si O O Si O Si O Si O O O O O O O Si Si O Si O Si Si Si O O O Si Si O Si O O O O Si O O Si O O O O O O Si O O O O O Si O Hf O O O O Hf Hf Hf O O O O O Hf O Hf O Hf O O O O Hf Hf O O Hf O O O Hf Hf Hf O O O O Hf O O Hf O O Hf Hf O O O O O O O O Hf O Hf O O O O Hf O O O Hf Hf O Hf O O Hf O O O Be Ce Be Be Ce Ce O Ce O O O O O O O O Be O", "tags": "01011100010100111110101100111011011000000010000101000001101110110101001122121222111121212111222212121112122211222112112212211112111212212221121211111111111111111111", "positions_angstrom": [[4.548, 9.423, 6.534], [9.998, 3.612, 9.49], [1.286, 8.733, 9.143], [0.491, 2.42, 9.998], [6.059, 7.104, 15.089], [3.595, 0.761, 11.004], [8.358, 1.677, 8.704], [8.595, 7.397, 7.998], [8.01, 4.345, 7.809], [4.643, 7.0, 10.427], [7.079, 8.586, 6.044], [10.055, 1.434, 10.825], [4.397, 6.359, 8.921], [4.321, 5.8, 7.424], [8.271, 9.763, 15.542], [4.242, 9.837, 11.646], [9.268, 8.512, 10.628], [6.955, 4.36, 11.266], [7.491, 5.899, 11.323], [0.946, 1.65, 8.686], [9.359, 7.313, 9.466], [2.76, 8.645, 8.456], [6.185, 1.28, 10.046], [3.738, 2.777, 16.254], [8.089, 6.135, 5.818], [7.242, 4.876, 6.465], [9.032, 8.516, 14.844], [3.543, 2.192, 10.17], [5.698, 10.23, 12.212], [6.336, 0.711, 5.562], [4.356, 8.602, 10.58], [3.596, 6.26, 11.46], [6.229, 2.314, 7.602], [3.32, 4.358, 16.152], [6.182, 6.792, 10.888], [0.662, 1.818, 7.075], [0.393, 9.435, 6.468], [3.767, 2.085, 8.536], [6.037, 2.273, 6.004], [2.039, 2.406, 6.5], [8.977, 3.139, 8.273], [6.831, 1.205, 8.602], [9.472, 1.069, 12.278], [0.237, 0.528, 6.169], [6.647, 10.227, 7.981], [4.456, 2.57, 5.863], [3.451, 2.866, 7.119], [0.018, 8.896, 11.631], [1.895, 8.942, 6.026], [3.612, 5.478, 12.885], [9.952, 2.892, 6.99], [6.951, 3.549, 5.492], [3.434, 4.455, 7.401], [9.718, 8.455, 5.875], [8.378, 7.651, 6.41], [5.05, 4.743, 13.004], [1.973, 2.688, 10.684], [3.227, 8.516, 6.882], [10.226, 10.16, 12.588], [8.149, 6.314, 12.74], [0.898, 6.964, 15.136], [3.613, 6.975, 6.554], [4.435, 3.396, 10.789], [5.951, 2.262, 12.572], [6.135, 9.835, 6.484], [8.645, 6.06, 10.175], [0.512, 7.299, 9.32], [0.474, 7.798, 12.754], [0.296, 9.447, 8.081], [5.799, 5.492, 6.858], [5.636, 3.647, 11.916], [1.267, 9.346, 10.634], [1.384, 0.174, 21.978], [5.219, 8.928, 21.499], [7.03, 10.247, 14.679], [0.016, 0.177, 23.451], [1.241, 7.075, 19.853], [9.221, 1.923, 23.078], [1.383, 7.174, 21.977], [9.221, 8.922, 23.081], [1.559, 0.027, 14.704], [2.692, 8.782, 18.677], [9.33, 7.712, 18.714], [6.713, 7.153, 19.864], [5.264, 7.177, 23.457], [7.591, 8.979, 18.868], [8.076, 0.173, 23.506], [5.718, 5.484, 19.35], [2.496, 1.924, 21.694], [1.673, 5.071, 15.029], [6.504, 3.66, 19.89], [7.906, 0.748, 12.284], [0.017, 7.176, 23.451], [8.076, 3.674, 23.505], [3.968, 8.922, 23.082], [6.633, 7.174, 21.983], [0.878, 9.688, 17.32], [10.469, 5.429, 21.494], [0.614, 0.997, 16.262], [7.744, 1.924, 21.695], [1.381, 0.259, 19.934], [8.691, 3.147, 15.201], [2.272, 1.974, 19.106], [1.384, 3.674, 21.977], [4.399, 9.302, 19.509], [8.075, 7.173, 23.508], [5.264, 0.176, 23.456], [7.745, 5.425, 21.694], [3.869, 3.355, 19.208], [5.514, 2.051, 19.027], [7.747, 8.923, 21.695], [5.265, 3.676, 23.457], [3.968, 5.423, 23.083], [3.952, 6.23, 18.849], [1.104, 5.473, 17.494], [3.969, 1.922, 23.084], [2.025, 8.519, 14.214], [8.893, 4.264, 18.327], [10.469, 8.928, 21.494], [5.218, 5.428, 21.5], [5.508, 8.634, 18.104], [0.016, 3.675, 23.449], [2.823, 3.674, 23.505], [3.214, 6.523, 14.117], [10.202, 2.174, 13.207], [2.174, 5.436, 19.182], [0.329, 1.906, 18.117], [6.633, 0.173, 21.984], [9.191, 10.258, 19.334], [6.4, 0.05, 19.815], [1.371, 3.684, 19.864], [2.824, 0.173, 23.506], [9.466, 6.711, 14.199], [10.469, 1.928, 21.492], [2.497, 8.924, 21.691], [7.435, 1.973, 18.106], [9.22, 5.424, 23.079], [6.632, 3.674, 21.983], [5.217, 1.929, 21.499], [9.661, 5.956, 17.746], [2.643, 1.861, 17.105], [2.823, 7.173, 23.504], [0.439, 9.052, 19.241], [2.496, 5.424, 21.693], [2.466, 4.34, 13.231], [3.205, 9.418, 12.844], [2.296, 9.036, 17.221], [2.156, 1.834, 13.402], [6.852, 10.465, 13.242], [10.038, 3.284, 14.345], [7.402, 3.738, 16.476], [9.119, 2.075, 19.33], [7.78, 9.309, 17.02], [4.783, 7.027, 16.345], [9.329, 0.496, 15.795], [3.957, 0.715, 19.221], [3.682, 2.14, 14.738], [1.0, 2.828, 15.188], [10.397, 4.825, 14.108], [5.2, 2.557, 16.975], [6.202, 5.384, 17.445], [8.782, 5.898, 16.037], [6.446, 1.157, 11.557], [3.035, 8.554, 15.98]]}, "structure_after_r2SCAN": {"cell_angstrom": [10.5, 10.5, 29.0], "elements": "O O Si Si O O O O O Si O O O Si Si Si O O Si O Si O O Si O Si O Si O O O O O O O Si Si O Si O Si Si Si O O O Si Si O Si O O O O Si O O Si O O O O O O Si O O O O O Si O Hf O O O O Hf Hf Hf O O O O O Hf O Hf O Hf O O O O Hf Hf O O Hf O O O Hf Hf Hf O O O O Hf O O Hf O O Hf Hf O O O O O O O O Hf O Hf O O O O Hf O O O Hf Hf O Hf O O Hf O O O Be Ce Be Be Ce Ce O Ce O O O O O O O O Be O", "tags": "01011100010100111110101100111011011000000010000101000001101110110101001122121222111121212111222212121112122211222112112212211112111212212221121211111111111111111111", "positions_angstrom": [[4.548, 9.423, 6.534], [9.987, 3.599, 9.507], [1.286, 8.733, 9.143], [0.475, 2.403, 9.994], [6.157, 7.116, 14.737], [3.576, 0.738, 10.982], [8.358, 1.677, 8.704], [8.595, 7.397, 7.998], [8.01, 4.345, 7.809], [4.672, 7.0, 10.397], [7.079, 8.586, 6.044], [10.069, 1.368, 10.788], [4.397, 6.359, 8.921], [4.321, 5.8, 7.424], [8.234, 9.684, 15.392], [4.254, 9.806, 11.579], [9.229, 8.503, 10.594], [6.936, 4.328, 11.175], [7.497, 5.856, 11.255], [0.946, 1.65, 8.686], [9.36, 7.3, 9.445], [2.76, 8.645, 8.456], [6.156, 1.303, 10.03], [3.72, 2.691, 16.11], [8.089, 6.135, 5.818], [7.242, 4.876, 6.465], [9.026, 8.484, 14.669], [3.534, 2.173, 10.151], [5.696, 10.226, 12.142], [6.336, 0.711, 5.562], [4.398, 8.604, 10.497], [3.62, 6.275, 11.436], [6.229, 2.314, 7.602], [3.309, 4.262, 16.045], [6.21, 6.787, 10.857], [0.662, 1.818, 7.075], [0.393, 9.435, 6.468], [3.767, 2.085, 8.536], [6.037, 2.273, 6.004], [2.039, 2.406, 6.5], [8.977, 3.139, 8.273], [6.831, 1.205, 8.602], [9.452, 1.034, 12.23], [0.237, 0.528, 6.169], [6.647, 10.227, 7.981], [4.456, 2.57, 5.863], [3.451, 2.866, 7.119], [-0.02, 8.878, 11.585], [1.895, 8.942, 6.026], [3.63, 5.46, 12.836], [9.952, 2.892, 6.99], [6.951, 3.549, 5.492], [3.434, 4.455, 7.401], [9.718, 8.455, 5.875], [8.378, 7.651, 6.41], [5.07, 4.734, 12.964], [1.96, 2.655, 10.689], [3.227, 8.516, 6.882], [10.158, 10.114, 12.566], [8.16, 6.22, 12.68], [0.908, 6.978, 15.075], [3.613, 6.975, 6.554], [4.39, 3.387, 10.794], [5.941, 2.258, 12.541], [6.135, 9.835, 6.484], [8.671, 6.026, 10.139], [0.512, 7.299, 9.32], [0.46, 7.756, 12.672], [0.296, 9.447, 8.081], [5.799, 5.492, 6.858], [5.634, 3.635, 11.867], [1.245, 9.357, 10.628], [1.295, 0.13, 21.755], [5.13, 8.884, 21.275], [6.943, 10.152, 14.593], [-0.073, 0.134, 23.227], [1.18, 6.97, 19.594], [9.132, 1.88, 22.855], [1.294, 7.13, 21.753], [9.132, 8.879, 22.857], [1.554, 0.052, 14.494], [2.625, 8.762, 18.504], [9.282, 7.67, 18.562], [6.634, 7.133, 19.646], [5.175, 7.133, 23.234], [7.55, 8.929, 18.705], [7.987, 0.13, 23.283], [5.645, 5.466, 19.119], [2.407, 1.88, 21.471], [1.691, 5.087, 15.005], [6.416, 3.642, 19.665], [7.885, 0.744, 12.246], [-0.072, 7.133, 23.228], [7.987, 3.631, 23.282], [3.88, 8.879, 22.858], [6.544, 7.13, 21.76], [0.846, 9.633, 17.092], [10.38, 5.386, 21.27], [0.564, 0.943, 16.06], [7.655, 1.881, 21.471], [1.271, 0.23, 19.716], [8.752, 3.125, 15.159], [2.204, 1.923, 18.909], [1.295, 3.63, 21.754], [4.336, 9.271, 19.313], [7.986, 7.13, 23.284], [5.176, 0.132, 23.232], [7.656, 5.381, 21.47], [3.76, 3.362, 19.007], [5.46, 2.011, 18.86], [7.658, 8.88, 21.471], [5.176, 3.632, 23.234], [3.879, 5.38, 22.86], [3.903, 6.244, 18.667], [1.106, 5.354, 17.263], [3.88, 1.879, 22.86], [2.006, 8.52, 14.106], [8.853, 4.237, 18.167], [10.38, 8.885, 21.271], [5.129, 5.385, 21.276], [5.455, 8.657, 17.9], [-0.073, 3.632, 23.226], [2.734, 3.631, 23.282], [3.232, 6.485, 14.082], [10.176, 2.166, 13.131], [2.186, 5.33, 18.965], [0.291, 1.881, 17.88], [6.544, 0.129, 21.76], [9.143, 10.225, 19.114], [6.343, 0.023, 19.617], [1.266, 3.622, 19.655], [2.735, 0.13, 23.282], [9.486, 6.672, 14.088], [10.38, 1.885, 21.269], [2.408, 8.881, 21.467], [7.406, 1.938, 17.961], [9.131, 5.38, 22.856], [6.543, 3.631, 21.76], [5.128, 1.886, 21.276], [9.686, 5.907, 17.626], [2.636, 1.744, 16.929], [2.734, 7.13, 23.281], [0.405, 8.984, 19.02], [2.407, 5.381, 21.469], [2.486, 4.314, 13.155], [3.247, 9.316, 12.759], [2.277, 9.02, 17.041], [2.147, 1.903, 13.265], [6.832, 10.436, 13.163], [10.075, 3.274, 14.272], [7.392, 3.736, 16.355], [9.111, 2.005, 19.137], [7.754, 9.162, 16.848], [4.947, 7.192, 16.053], [9.268, 0.431, 15.642], [3.892, 0.687, 19.069], [3.708, 2.084, 14.585], [1.03, 2.787, 15.056], [10.438, 4.802, 14.052], [5.176, 2.493, 16.846], [6.166, 5.405, 17.227], [8.788, 5.886, 15.945], [6.426, 1.158, 11.523], [3.066, 8.592, 15.822]]}, "run_times": ["melt and quench of 2 cells with the learned potential PET-MAD, 64 runs (164 atoms): 2,115 to 5,025 s each on 4 vCPUs (AMD EPYC, Intel Xeon).", "r²SCAN relaxation, 128 runs (164 atoms): 393 to 2,494 s each on 16 vCPUs (AMD EPYC, Intel Xeon).", "HSE06 single point, 4 runs (164 atoms): 397 to 763 s each on 16 vCPUs (AMD EPYC)."]}